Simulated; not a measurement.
{"formula": "Rb3USe4", "space_group": "P2/c", "property": "orbital make-up of the electronic states", "method": {"name": "r²SCAN+rVV10, with Löwdin's projections of the states", "program": "our DFT code", "known_error": "In our tests on 61 crystals, our DFT code and VASP agreed within 0.05 eV on a centre and 1 point on a share nine times in ten, but another choice of orbitals often changes a share by 10 to 60% of itself, and typically moves a centre by 0.1 eV, or by 0.3 for an early metal's d and 0.7 for a metal's p."}, "notes": ["Our DFT code projects the states on free atoms' orbitals, made orthogonal by Löwdin's method, and our own script averages over energy, so counts and shares are approximate.", "A shell's centre is the mean energy of the middle 80% of its filled states, over all its element's atoms, and its marks are the means around their 10% and 90% points. Its count includes its share of the bonds, so a formally empty shell has one too.", "Energies are from the valence-band top, and states are counted down to −12 eV, or −17 for Rb 4p, U 6d and Se 4p. A shell may have gaps between its marks, so its centre is a mean and needn't be a level. Weight in a distant band can pull a mark far out, and the centre too.", "In reality the 5f states of U are much changed by spin–orbit coupling and by correlation, which are left out, so their figures are only a rough guide.", "The shares of the highest filled and the lowest empty state are means over any states that are degenerate with them. Those within 0.3 eV can differ, since a flatter band nearby can outweigh that state.", "The rest of the states lies in shells that aren't named, such as most elements' outer s, or in no orbital, as between the atoms. Most metals' empty p shells aren't projected on, so their neighbours' counts and shares take in part of that weight.", "The d shell of U is wide enough to take in part of the neighbours' states, so its weight in the filled states can be too high.", "These states are calculated without spin–orbit coupling, which would split Rb 4p and Se 4p.", "The remaining notes are on the crystal's structure and ground state.", "A partly filled 5f shell has several states in r²SCAN, and a calculation can end in one that is up to 0.1 eV per atom above the lowest, with another gap and another ranking of the magnetic orders.", "The ground state's moments on uranium are the spins alone, without the orbital moments that spin–orbit coupling brings. The real moments on uranium, and their order, may be quite different, or they may vanish.", "r²SCAN puts the filled 5f levels of uranium too high and the empty ones too low, so the real gap may be much wider than r²SCAN's.", "With spin–orbit coupling a gap in r²SCAN+rVV10 is usually too narrow, so it needn't be nearer the real one than the gap without.", "r²SCAN+rVV10 can choose the wrong magnetic order, or give one to a crystal that really has none."], "caution": "The crystal's structure or ground state is in some doubt; see the notes after the results.", "structure": {"cell": {"a": 8.323, "b": 9.352, "c": 7.546, "beta": 109.26}, "sites": [["Rb", "2e", 0, 0.1093, 0.25], ["Rb", "2e", 0, 0.6097, 0.25], ["Rb", "2f", 0.5, 0.3891, 0.25], ["U", "2f", 0.5, 0.8825, 0.25], ["Se", "4g", 0.2835, 0.3174, 0.5474], ["Se", "4g", 0.3142, 0.0991, 1.0022]], "relaxed_in": "r²SCAN+rVV10", "starting_structure": "a calculated one from the Alexandria database"}, "values": {"filled_shells": {"Rb 4p": {"electrons_per_atom": 6.0, "centre_eV": -10.36, "lower_mark_eV": -11.1, "upper_mark_eV": -9.8}, "U 6d": {"electrons_per_atom": 2.6, "centre_eV": null, "lower_mark_eV": null, "upper_mark_eV": -1.2}, "U 5f": {"electrons_per_atom": 2.8, "centre_eV": -0.58, "lower_mark_eV": -1.4, "upper_mark_eV": 0.0}, "Se 4p": {"electrons_per_atom": 4.7, "centre_eV": -1.26, "lower_mark_eV": -2.5, "upper_mark_eV": -0.4}}, "shares_within_0.3_eV_of_the_valence_band_top_percent": {"Se 4p": 56, "U 5f": 41, "the rest": 2}, "shares_within_0.3_eV_of_the_conduction_band_bottom_percent": {"U 5f": 75, "Se 4p": 18, "U 6d": 2, "the rest": 4}, "shares_of_the_highest_filled_state_percent": {"U 5f": 67, "Se 4p": 32, "the rest": 1}, "shares_of_the_lowest_empty_state_percent": {"U 5f": 80, "Se 4p": 12, "U 6d": 3, "the rest": 4}}, "ground_state": {"method": "r²SCAN+rVV10", "program": "our DFT code", "energy_above_hull_meV_per_atom": 0, "magnetic_order": "antiferromagnetic"}, "notes_on_the_results": {"notes": ["Part of U 6d lies far down, among the s bands, which pull its lower mark down to −11.7 eV, and can pull its centre too, which comes out at −3.29 eV, so neither is given as a value.", "The highest energy at which Rb 4p holds most of the states is −9.66 eV, and the next band begins 6.75 eV above that.", "The remaining notes are on the crystal's structure and ground state.", "The ground state's band edges weren't searched for again with spin–orbit coupling, so its gap with that may be too wide."]}, "run_times": {"this_property": ["Our DFT code, r²SCAN+rVV10 single point with density of states (32 atoms, 36 k-points, 192-point k-mesh for the density of states, spin-polarised): 13 min on 16 vCPUs (Intel Xeon)."]}}